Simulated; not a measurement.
{"formula": "YPtGa", "space_group": "Pnma", "property": "electric field gradients and quadrupole couplings", "method": {"name": "r²SCAN", "program": "dft", "known_error": "These runs use's own PAW data, which differ from the ground state's."}, "notes": ["The gradients are for atoms at rest. Vzz is the tensor's principal value of largest size. A coupling is the size of eQVzz/h, for the isotope's tabulated quadrupole moment Q (Stone, IAEA, INDC(NDS)-0833, 2021).", "Spin–orbit coupling is left out, which can move the gradients at and beside Pt. In our tests it moved some heavy elements' by next to nothing, and Bi's in Bi₂Se₃ by over half.", "We haven't compared a gradient at Pt with measurement, so the known error doesn't cover it."], "caution": "Some of these results are doubtful; see the notes after them.", "values": {"sites": {"Y": {"Vzz_1e21_V_per_m2": 2.46, "asymmetry": 0.38}, "Pt": {"Vzz_1e21_V_per_m2": 27.6, "asymmetry": 0.32, "Vzz_axis": "at 87° to its shortest bond (to Ga)"}, "Ga": {"Vzz_1e21_V_per_m2": 8.05, "asymmetry": 0.1, "isotope": "69Ga", "quadrupole_coupling_size_MHz": 33.3, "highest_NQR_line_MHz": 16.7}}}, "structure": {"cell": {"a": 6.942, "b": 4.419, "c": 7.605}, "sites": [["Y", "4c", 0.0126, 0.25, 0.2008], ["Pt", "4c", 0.281, 0.25, 0.9052], ["Ga", "4c", 0.1761, 0.25, 0.5777]], "relaxed_in": "r²SCAN", "starting_structure": "a calculated one from the Materials Project"}, "ground_state": {"method": "r²SCAN", "program": "dft", "energy_above_hull_meV_per_atom": 0, "magnetic_order": "none"}, "notes_on_the_results": {"notes": ["By Löwdin's projections in the DFT code, Pt's d orbitals hold 8.97 electrons, and dxy + dx²−y² − (dxz + dyz)/2 − dz² is −0.03, with z along the axis of Vzz. These counts move charge from anions to cations, so they compare only between sites with like neighbours, and to about 0.03 electron. A positive imbalance makes Vzz more positive, but uneven p orbitals, which aren't counted, often outweigh it.", "The gradient at Pt is what is left of large parts that cancel.", "At Y and Ga, a coarser mesh of k-points may change the gradient by up to a quarter, or by 0.04 × 10²¹ V/m² where it is small.", "The remaining notes are on the crystal's structure and ground state.", "Learned potentials relaxed some other structures of this formula and put them higher, and DFT didn't calculate them, so one may still be lower."]}, "run_times": {"this_property": ["r²SCAN single point with electric field gradients (12 atoms, 840 k-points): 2.1 min on 4 vCPUs (Intel Xeon).", "r²SCAN single point with electric field gradients on a coarser k-mesh as a check (12 atoms, 400 k-points): 26 s on 4 vCPUs (Intel Xeon).", "r²SCAN single point (12 atoms, 400 k-points): 17 s on 16 vCPUs (Intel Xeon).", "Together these used 15 vCPU-minutes."]}}